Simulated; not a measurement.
{"material": "amorphous B₀.₉P₀.₁O₁.₆ on 4H-SiC", "family": "amorphous insulators on GaN and silicon carbide", "design": {"channel": "4H-SiC", "host": "B", "guest": "P", "share": 0.1, "nitrogen": 0}, "what": "one periodic stack of amorphous B₀.₉P₀.₁O₁.₆ and 4H-SiC(0001), with two interfaces", "formula": "B41C120H24O86P5Si120", "method": "Quenched from the melt with the learned potential PET-MAD, and partly relaxed in r²SCAN with the channel's inner planes held. The barriers use this stack's line-up, HSE06 edges for the channel, and dielectric-dependent PBE0 edges for the vibrating glass. The channel is two mirrored halves, whose backs are capped with hydrogen and face each other across a gap.", "check_against_measurements": {"summary": "Barriers for holes were compared with 18 photoemission values from three groups, mostly of simple oxides on GaN. A change of insulator within one group's values was 0.63 eV off, against 1.03 eV for predicting no change, but among the metal oxides alone it was hardly better than predicting no change. Barriers for electrons failed the same check (1.6 eV off, no better than no change), and oxynitrides, the interface's own dipole and the other properties are unchecked.", "properties": {"barrier for holes": {"bar": "missed, with an error in a change of 0.63 eV, where 0.5 was allowed and predicting no change gives 1.03", "least_change_taken_as_resolved": "0.65 eV"}}, "failed": {"barrier for electrons": "an error in a change of 1.63 eV, against a bar of 0.50 and 1.60 for predicting no change"}}, "known_limit": "Against 12 measured cases on GaN and SiC, ten of this method's conduction edges were within about 0.8 eV, as often high as low. MgO's was about 3 eV too low, and that of an oxide of Al and Ti 1.5 eV too high. So a change in the barrier for electrons between insulators was no better than predicting none.", "caveats": ["By our own rule, a cell is partly crystallised if its cations' strongest Bragg peak is over half a perfect crystal's. Glassy ones have 0.15 to 0.4 of it, and some lie between.", "The hybrid's gaps of these glasses can miss those of real films by about 2 eV either way. Silica's is 9.9 eV against a measured 8.9 (Afanas'ev and Stesmans, 2000), and MgO's barriers on GaN are 2.3 eV for holes and 0.1 for electrons, against a measured 1.2 and 2.8 (Supardan and colleagues, 2019)."], "quench_ps": 13.8, "partly_crystallised": false, "strongest_bragg_peak_of_the_cations": 0.216, "barriers_ev": {"electrons": 3.994, "holes": 3.38}, "r2scan_gap_at_one_k_point_ev": 2.49, "largest_force_left_ev_angstrom": 0.094, "structure_from_learned_potential": {"lattice_angstrom": [[9.228, 5.328, 0.0], [-9.228, 5.328, 0.0], [0.0, 0.0, 47.764]], "sites_fractional": [["Si", 0.0006, 0.5065, 0.5738], ["Si", 0.1649, 0.8295, 0.5737], ["Si", 0.0076, 0.0025, 0.5737], ["Si", 0.1627, 0.334, 0.5746], ["Si", 0.332, 0.6673, 0.5739], ["Si", 0.3289, 0.1655, 0.5732], ["Si", 0.5035, 0.4974, 0.5746], ["Si", 0.6679, 0.8364, 0.5733], ["Si", 0.5041, 0.0014, 0.5729], ["Si", 0.6657, 0.3379, 0.5732], ["Si", 0.843, 0.6699, 0.5749], ["Si", 0.8359, 0.1716, 0.5719], ["C", 0.1692, 0.6673, 0.5595], ["C", 0.3348, 0.9995, 0.5618], ["C", 0.1667, 0.1707, 0.5599], ["C", 0.3351, 0.5001, 0.5625], ["C", 0.5009, 0.8336, 0.5603], ["C", 0.497, 0.3311, 0.5601], ["C", 0.6705, 0.6689, 0.5626], ["C", 0.8369, 0.0018, 0.5613], ["C", 0.6672, 0.1698, 0.5605], ["C", 0.8325, 0.501, 0.5599], ["C", 0.0028, 0.8363, 0.5598], ["C", 0.0012, 0.3384, 0.5605], ["Si", 0.167, 0.6667, 0.5208], ["Si", 0.3334, 0.9996, 0.5214], ["Si", 0.1666, 0.1677, 0.5208], ["Si", 0.3334, 0.4996, 0.5217], ["Si", 0.4996, 0.833, 0.5208], ["Si", 0.4991, 0.3329, 0.5209], ["Si", 0.6677, 0.667, 0.5218], ["Si", 0.8342, 0.9999, 0.5211], ["Si", 0.6666, 0.1676, 0.5208], ["Si", 0.8333, 0.5004, 0.521], ["Si", 0.0003, 0.8335, 0.521], ["Si", 0.0005, 0.3348, 0.521], ["C", 0.1667, 0.5, 0.508], ["C", 0.3333, 0.8333, 0.508], ["C", 0.1667, 1.0, 0.508], ["C", 0.3333, 0.3333, 0.508], ["C", 0.5, 0.6667, 0.508], ["C", 0.5, 0.1667, 0.508], ["C", 0.6667, 0.5, 0.508], ["C", 0.8333, 0.8333, 0.508], ["C", 0.6667, 1.0, 0.508], ["C", 0.8333, 0.3333, 0.508], ["C", 0.0, 0.6667, 0.508], ["C", 0.0, 0.1667, 0.508], ["Si", 0.1667, 0.5, 0.4683], ["Si", 0.3333, 0.8333, 0.4683], ["Si", 0.1667, 1.0, 0.4683], ["Si", 0.3333, 0.3333, 0.4683], ["Si", 0.5, 0.6667, 0.4683], ["Si", 0.5, 0.1667, 0.4683], ["Si", 0.6667, 0.5, 0.4683], ["Si", 0.8333, 0.8333, 0.4683], ["Si", 0.6667, 1.0, 0.4683], ["Si", 0.8333, 0.3333, 0.4683], ["Si", 0.0, 0.6667, 0.4683], ["Si", 0.0, 0.1667, 0.4683], ["C", 0.1667, 0.6667, 0.4551], ["C", 0.3333, 0.0, 0.4551], ["C", 0.1667, 0.1667, 0.4551], ["C", 0.3333, 0.5, 0.4551], ["C", 0.5, 0.8333, 0.4551], ["C", 0.5, 0.3333, 0.4551], ["C", 0.6667, 0.6667, 0.4551], ["C", 0.8333, 0.0, 0.4551], ["C", 0.6667, 0.1667, 0.4551], ["C", 0.8333, 0.5, 0.4551], ["C", 0.0, 0.8333, 0.4551], ["C", 0.0, 0.3333, 0.4551], ["Si", 0.1667, 0.6667, 0.4156], ["Si", 0.3333, 0.0, 0.4156], ["Si", 0.1667, 0.1667, 0.4156], ["Si", 0.3333, 0.5, 0.4156], ["Si", 0.5, 0.8333, 0.4156], ["Si", 0.5, 0.3333, 0.4156], ["Si", 0.6667, 0.6667, 0.4156], ["Si", 0.8333, 0.0, 0.4156], ["Si", 0.6667, 0.1667, 0.4156], ["Si", 0.8333, 0.5, 0.4156], ["Si", 0.0, 0.8333, 0.4156], ["Si", 0.0, 0.3333, 0.4156], ["C", 1.0, 0.5, 0.4025], ["C", 0.1667, 0.8333, 0.4025], ["C", 0.0, 0.0, 0.4025], ["C", 0.1667, 0.3333, 0.4025], ["C", 0.3333, 0.6667, 0.4025], ["C", 0.3333, 0.1667, 0.4025], ["C", 0.5, 0.5, 0.4025], ["C", 0.6667, 0.8333, 0.4025], ["C", 0.5, 1.0, 0.4025], ["C", 0.6667, 0.3333, 0.4025], ["C", 0.8333, 0.6667, 0.4025], ["C", 0.8333, 0.1667, 0.4025], ["Si", 1.0, 0.5, 0.3629], ["Si", 0.1667, 0.8333, 0.3629], ["Si", 0.0, 0.0, 0.3629], ["Si", 0.1667, 0.3333, 0.3629], ["Si", 0.3333, 0.6667, 0.3629], ["Si", 0.3333, 0.1667, 0.3629], ["Si", 0.5, 0.5, 0.3629], ["Si", 0.6667, 0.8333, 0.3629], ["Si", 0.5, 1.0, 0.3629], ["Si", 0.6667, 0.3333, 0.3629], ["Si", 0.8333, 0.6667, 0.3629], ["Si", 0.8333, 0.1667, 0.3629], ["C", 0.1667, 0.6667, 0.3497], ["C", 0.3333, 0.0, 0.3497], ["C", 0.1667, 0.1667, 0.3497], ["C", 0.3333, 0.5, 0.3497], ["C", 0.5, 0.8333, 0.3497], ["C", 0.5, 0.3333, 0.3497], ["C", 0.6667, 0.6667, 0.3497], ["C", 0.8333, 0.0, 0.3497], ["C", 0.6667, 0.1667, 0.3497], ["C", 0.8333, 0.5, 0.3497], ["C", 0.0, 0.8333, 0.3497], ["C", 0.0, 0.3333, 0.3497], ["H", 0.1667, 0.6667, 0.3273], ["H", 0.3333, 0.0, 0.3273], ["H", 0.1667, 0.1667, 0.3273], ["H", 0.3333, 0.5, 0.3273], ["H", 0.5, 0.8333, 0.3273], ["H", 0.5, 0.3333, 0.3273], ["H", 0.6667, 0.6667, 0.3273], ["H", 0.8333, 0.0, 0.3273], ["H", 0.6667, 0.1667, 0.3273], ["H", 0.8333, 0.5, 0.3273], ["H", 0.0, 0.8333, 0.3273], ["H", 0.0, 0.3333, 0.3273], ["Si", 0.9988, 0.4994, 0.0024], ["Si", 0.1717, 0.8374, 0.9997], ["Si", 0.001, 0.0021, 0.9979], ["Si", 0.1608, 0.3359, 0.0011], ["Si", 0.3333, 0.6639, 0.001], ["Si", 0.3347, 0.1719, 0.9999], ["Si", 0.4947, 0.5025, 0.0008], ["Si", 0.6668, 0.8369, 0.9997], ["Si", 0.4944, 0.9983, 0.0002], ["Si", 0.6686, 0.3411, 0.9995], ["Si", 0.8301, 0.6631, 0.0001], ["Si", 0.8356, 0.1719, 0.0008], ["C", 0.1676, 0.6685, 0.0127], ["C", 0.3329, 0.0043, 0.0139], ["C", 0.1655, 0.1688, 0.0121], ["C", 0.3289, 0.498, 0.0146], ["C", 0.4993, 0.8342, 0.0132], ["C", 0.5006, 0.3377, 0.0128], ["C", 0.6654, 0.6689, 0.0129], ["C", 0.8348, 0.0028, 0.0122], ["C", 0.6645, 0.1683, 0.0114], ["C", 0.8338, 0.5013, 0.0144], ["C", 0.0, 0.8338, 0.0112], ["C", 0.9979, 0.3342, 0.0155], ["Si", 0.167, 0.6673, 0.0528], ["Si", 0.3332, 0.0009, 0.053], ["Si", 0.1662, 0.1668, 0.0523], ["Si", 0.3324, 0.4993, 0.0534], ["Si", 0.5001, 0.8335, 0.0528], ["Si", 0.5002, 0.3341, 0.0526], ["Si", 0.6665, 0.6672, 0.0526], ["Si", 0.834, 0.0005, 0.0523], ["Si", 0.6662, 0.1671, 0.0522], ["Si", 0.8332, 0.5, 0.0533], ["Si", 0.0001, 0.8337, 0.052], ["Si", 0.9997, 0.3332, 0.0539], ["C", 0.1667, 0.5, 0.0658], ["C", 0.3333, 0.8333, 0.0658], ["C", 0.1667, 1.0, 0.0658], ["C", 0.3333, 0.3333, 0.0658], ["C", 0.5, 0.6667, 0.0658], ["C", 0.5, 0.1667, 0.0658], ["C", 0.6667, 0.5, 0.0658], ["C", 0.8333, 0.8333, 0.0658], ["C", 0.6667, 1.0, 0.0658], ["C", 0.8333, 0.3333, 0.0658], ["C", 0.0, 0.6667, 0.0658], ["C", 0.0, 0.1667, 0.0658], ["Si", 0.1667, 0.5, 0.1054], ["Si", 0.3333, 0.8333, 0.1054], ["Si", 0.1667, 1.0, 0.1054], ["Si", 0.3333, 0.3333, 0.1054], ["Si", 0.5, 0.6667, 0.1054], ["Si", 0.5, 0.1667, 0.1054], ["Si", 0.6667, 0.5, 0.1054], ["Si", 0.8333, 0.8333, 0.1054], ["Si", 0.6667, 1.0, 0.1054], ["Si", 0.8333, 0.3333, 0.1054], ["Si", 0.0, 0.6667, 0.1054], ["Si", 0.0, 0.1667, 0.1054], ["C", 0.1667, 0.6667, 0.1186], ["C", 0.3333, 0.0, 0.1186], ["C", 0.1667, 0.1667, 0.1186], ["C", 0.3333, 0.5, 0.1186], ["C", 0.5, 0.8333, 0.1186], ["C", 0.5, 0.3333, 0.1186], ["C", 0.6667, 0.6667, 0.1186], ["C", 0.8333, 0.0, 0.1186], ["C", 0.6667, 0.1667, 0.1186], ["C", 0.8333, 0.5, 0.1186], ["C", 0.0, 0.8333, 0.1186], ["C", 0.0, 0.3333, 0.1186], ["Si", 0.1667, 0.6667, 0.1582], ["Si", 0.3333, 0.0, 0.1582], ["Si", 0.1667, 0.1667, 0.1582], ["Si", 0.3333, 0.5, 0.1582], ["Si", 0.5, 0.8333, 0.1582], ["Si", 0.5, 0.3333, 0.1582], ["Si", 0.6667, 0.6667, 0.1582], ["Si", 0.8333, 0.0, 0.1582], ["Si", 0.6667, 0.1667, 0.1582], ["Si", 0.8333, 0.5, 0.1582], ["Si", 0.0, 0.8333, 0.1582], ["Si", 0.0, 0.3333, 0.1582], ["C", 1.0, 0.5, 0.1712], ["C", 0.1667, 0.8333, 0.1712], ["C", 0.0, 0.0, 0.1712], ["C", 0.1667, 0.3333, 0.1712], ["C", 0.3333, 0.6667, 0.1712], ["C", 0.3333, 0.1667, 0.1712], ["C", 0.5, 0.5, 0.1712], ["C", 0.6667, 0.8333, 0.1712], ["C", 0.5, 1.0, 0.1712], ["C", 0.6667, 0.3333, 0.1712], ["C", 0.8333, 0.6667, 0.1712], ["C", 0.8333, 0.1667, 0.1712], ["Si", 1.0, 0.5, 0.2109], ["Si", 0.1667, 0.8333, 0.2109], ["Si", 0.0, 0.0, 0.2109], ["Si", 0.1667, 0.3333, 0.2109], ["Si", 0.3333, 0.6667, 0.2109], ["Si", 0.3333, 0.1667, 0.2109], ["Si", 0.5, 0.5, 0.2109], ["Si", 0.6667, 0.8333, 0.2109], ["Si", 0.5, 1.0, 0.2109], ["Si", 0.6667, 0.3333, 0.2109], ["Si", 0.8333, 0.6667, 0.2109], ["Si", 0.8333, 0.1667, 0.2109], ["C", 0.1667, 0.6667, 0.2241], ["C", 0.3333, 0.0, 0.2241], ["C", 0.1667, 0.1667, 0.2241], ["C", 0.3333, 0.5, 0.2241], ["C", 0.5, 0.8333, 0.2241], ["C", 0.5, 0.3333, 0.2241], ["C", 0.6667, 0.6667, 0.2241], ["C", 0.8333, 0.0, 0.2241], ["C", 0.6667, 0.1667, 0.2241], ["C", 0.8333, 0.5, 0.2241], ["C", 0.0, 0.8333, 0.2241], ["C", 0.0, 0.3333, 0.2241], ["H", 0.1667, 0.6667, 0.2465], ["H", 0.3333, 0.0, 0.2465], ["H", 0.1667, 0.1667, 0.2465], ["H", 0.3333, 0.5, 0.2465], ["H", 0.5, 0.8333, 0.2465], ["H", 0.5, 0.3333, 0.2465], ["H", 0.6667, 0.6667, 0.2465], ["H", 0.8333, 0.0, 0.2465], ["H", 0.6667, 0.1667, 0.2465], ["H", 0.8333, 0.5, 0.2465], ["H", 0.0, 0.8333, 0.2465], ["H", 0.0, 0.3333, 0.2465], ["O", 0.6529, 0.2939, 0.8999], ["O", 0.9659, 0.2339, 0.6471], ["B", 0.3377, 0.7093, 0.6352], ["O", 0.6527, 0.3757, 0.8386], ["B", 0.7526, 0.1651, 0.8377], ["B", 0.7465, 0.5044, 0.9516], ["O", 0.5787, 0.8915, 0.8657], ["O", 0.2802, 0.6939, 0.7381], ["O", 0.7015, 0.4656, 0.7449], ["O", 0.5672, 0.2917, 0.6924], ["B", 0.1673, 0.7157, 0.7404], ["B", 0.413, 0.0002, 0.7118], ["O", 0.3384, 0.2701, 0.6845], ["B", 0.8144, 0.9229, 0.9026], ["B", 0.4177, 0.2065, 0.6908], ["O", 0.0414, 0.0342, 0.8126], ["B", 0.4434, 0.3126, 0.7991], ["P", 0.1401, 0.1643, 0.7929], ["O", 0.5054, 0.459, 0.7972], ["B", 0.2306, 0.2647, 0.9134], ["O", 0.1201, 0.1351, 0.7631], ["P", 0.6249, 0.7453, 0.7106], ["B", 0.7225, 0.9586, 0.8589], ["O", 0.7715, 0.0478, 0.8357], ["B", 0.3477, 0.1592, 0.9379], ["B", 0.2358, 0.7014, 0.8629], ["O", 0.4775, 0.067, 0.7364], ["O", 0.037, 0.0175, 0.6079], ["O", 0.3518, 0.2554, 0.9184], ["B", 0.3813, 0.7538, 0.7171], ["B", 0.8429, 0.1546, 0.6328], ["O", 0.2052, 0.8556, 0.9658], ["O", 0.1078, 0.6553, 0.8495], ["O", 0.3019, 0.1509, 0.6074], ["O", 0.4561, 0.6837, 0.7111], ["O", 0.3399, 0.0316, 0.931], ["O", 0.3359, 0.671, 0.6081], ["B", 0.2141, 0.4009, 0.8209], ["B", 0.4394, 0.6104, 0.9548], ["O", 0.9867, 0.3523, 0.9228], ["O", 0.4506, 0.5293, 0.8666], ["O", 0.8802, 0.5812, 0.8305], ["B", 0.9719, 0.8863, 0.8177], ["O", 0.6501, 0.3466, 0.6074], ["B", 0.1059, 0.307, 0.6364], ["O", 0.0056, 0.5354, 0.6069], ["O", 0.236, 0.3799, 0.8993], ["O", 0.3353, 0.8438, 0.8641], ["O", 0.5814, 0.4091, 0.6498], ["O", 0.7607, 0.222, 0.8643], ["O", 0.5739, 0.7047, 0.8042], ["O", 0.6701, 0.8489, 0.9659], ["O", 0.7157, 0.0431, 0.6458], ["O", 0.6597, 0.8547, 0.6086], ["O", 0.341, 0.1867, 0.9661], ["B", 0.0099, 0.6719, 0.6178], ["B", 0.2437, 0.2429, 0.6636], ["B", 0.738, 0.6023, 0.7371], ["O", 0.33, 0.5241, 0.8111], ["P", 0.995, 0.3446, 0.9528], ["O", 0.2322, 0.6499, 0.6538], ["B", 0.8971, 0.4655, 0.6912], ["O", 0.4664, 0.984, 0.9662], ["B", 0.69, 0.9271, 0.7557], ["O", 0.1438, 0.8046, 0.607], ["O", 0.82, 0.9395, 0.8743], ["O", 0.1153, 0.2912, 0.8038], ["O", 0.6913, 0.7615, 0.6833], ["O", 0.5253, 0.9964, 0.6081], ["O", 0.514, 0.0706, 0.8778], ["B", 0.1699, 0.0894, 0.6214], ["O", 0.7508, 0.5179, 0.9239], ["O", 0.813, 0.634, 0.9665], ["B", 0.6285, 0.8169, 0.9381], ["O", 0.5218, 0.4827, 0.6084], ["O", 0.2989, 0.217, 0.8044], ["O", 0.6343, 0.0112, 0.7632], ["O", 0.0406, 0.5388, 0.6847], ["O", 0.4102, 0.8763, 0.7034], ["B", 0.0163, 0.693, 0.8364], ["O", 0.8639, 0.4206, 0.7182], ["B", 0.0046, 0.7258, 0.7396], ["O", 0.6882, 0.8916, 0.7276], ["B", 0.3366, 0.952, 0.9538], ["O", 0.1421, 0.327, 0.6086], ["O", 0.7168, 0.2171, 0.815], ["O", 0.8633, 0.2028, 0.9666], ["B", 0.6435, 0.1969, 0.8803], ["O", 0.9942, 0.4774, 0.9681], ["O", 0.3567, 0.0618, 0.6948], ["B", 0.7539, 0.3767, 0.737], ["O", 0.3459, 0.6482, 0.9671], ["O", 0.2135, 0.3486, 0.6559], ["O", 0.019, 0.6717, 0.6472], ["O", 0.1866, 0.3812, 0.8492], ["O", 0.1023, 0.1614, 0.9244], ["O", 0.054, 0.8319, 0.8289], ["B", 0.5892, 0.4163, 0.6217], ["O", 0.7527, 0.8804, 0.7746], ["B", 0.0121, 0.0281, 0.9354], ["B", 0.6382, 0.287, 0.8166], ["P", 0.2989, 0.4804, 0.8728], ["O", 0.5298, 0.2516, 0.7979], ["O", 0.2581, 0.6011, 0.8779], ["O", 0.795, 0.4394, 0.6712], ["P", 0.5946, 0.9279, 0.6269], ["O", 0.9234, 0.9205, 0.9175], ["O", 0.4749, 0.8188, 0.646], ["O", 0.7901, 0.5253, 0.8766], ["O", 0.68, 0.3718, 0.9657], ["B", 0.4789, 0.935, 0.8689], ["O", 0.4771, 0.5161, 0.9668], ["O", 0.0055, 0.0046, 0.9639], ["O", 0.8291, 0.1734, 0.6056], ["O", 0.8252, 0.8006, 0.8143], ["O", 0.129, 0.7986, 0.7233], ["O", 0.7101, 0.2495, 0.7506], ["B", 0.6494, 0.3811, 0.6711], ["O", 0.0501, 0.6563, 0.759], ["O", 0.6273, 0.6285, 0.731], ["O", 0.134, 0.346, 0.9668], ["O", 0.1743, 0.1113, 0.6495], ["O", 0.876, 0.7166, 0.7357], ["O", 0.8763, 0.672, 0.6079], ["B", 0.7176, 0.7962, 0.7978], ["B", 0.6066, 0.1086, 0.7496], ["B", 0.094, 0.6217, 0.6608], ["O", 0.5115, 0.6859, 0.9315], ["B", 0.4704, 0.5623, 0.8045], ["O", 0.7003, 0.9136, 0.9176], ["B", 0.7753, 0.493, 0.8487], ["B", 0.7296, 0.4414, 0.8996]]}, "structure_after_r2scan": {"lattice_angstrom": [[9.228, 5.328, 0.0], [-9.228, 5.328, 0.0], [0.0, 0.0, 47.764]], "sites_fractional": [["Si", 0.9997, 0.5046, 0.5737], ["Si", 0.1639, 0.8277, 0.5736], ["Si", 0.0065, 0.0003, 0.5733], ["Si", 0.1627, 0.3322, 0.5748], ["Si", 0.3312, 0.6656, 0.5739], ["Si", 0.3282, 0.1632, 0.573], ["Si", 0.503, 0.4954, 0.575], ["Si", 0.6661, 0.8345, 0.5733], ["Si", 0.5032, 0.0002, 0.5726], ["Si", 0.6651, 0.3359, 0.5731], ["Si", 0.8413, 0.6681, 0.5747], ["Si", 0.8353, 0.1703, 0.5721], ["C", 0.1687, 0.6659, 0.5595], ["C", 0.3342, 0.9977, 0.5616], ["C", 0.1661, 0.1694, 0.5599], ["C", 0.3347, 0.4987, 0.5628], ["C", 0.4997, 0.8322, 0.5603], ["C", 0.4962, 0.3294, 0.56], ["C", 0.6691, 0.6675, 0.5628], ["C", 0.8357, 0.0003, 0.5615], ["C", 0.6669, 0.1684, 0.5605], ["C", 0.8316, 0.4993, 0.5598], ["C", 0.0018, 0.8345, 0.5596], ["C", 0.0009, 0.3367, 0.5607], ["Si", 0.1669, 0.6664, 0.5208], ["Si", 0.3333, 0.9991, 0.5213], ["Si", 0.1666, 0.1676, 0.5209], ["Si", 0.3333, 0.4992, 0.5219], ["Si", 0.4994, 0.8328, 0.5209], ["Si", 0.4989, 0.3325, 0.521], ["Si", 0.6675, 0.6667, 0.5219], ["Si", 0.8341, 0.9997, 0.5213], ["Si", 0.6666, 0.1675, 0.5209], ["Si", 0.8331, 0.5, 0.521], ["Si", 0.0001, 0.8332, 0.5209], ["Si", 0.0005, 0.3346, 0.5212], ["C", 0.1667, 0.5, 0.508], ["C", 0.3333, 0.8333, 0.508], ["C", 0.1667, 1.0, 0.508], ["C", 0.3333, 0.3333, 0.508], ["C", 0.5, 0.6667, 0.508], ["C", 0.5, 0.1667, 0.508], ["C", 0.6667, 0.5, 0.508], ["C", 0.8333, 0.8333, 0.508], ["C", 0.6667, 1.0, 0.508], ["C", 0.8333, 0.3333, 0.508], ["C", 0.0, 0.6667, 0.508], ["C", 0.0, 0.1667, 0.508], ["Si", 0.1667, 0.5, 0.4683], ["Si", 0.3333, 0.8333, 0.4683], ["Si", 0.1667, 1.0, 0.4683], ["Si", 0.3333, 0.3333, 0.4683], ["Si", 0.5, 0.6667, 0.4683], ["Si", 0.5, 0.1667, 0.4683], ["Si", 0.6667, 0.5, 0.4683], ["Si", 0.8333, 0.8333, 0.4683], ["Si", 0.6667, 1.0, 0.4683], ["Si", 0.8333, 0.3333, 0.4683], ["Si", 0.0, 0.6667, 0.4683], ["Si", 0.0, 0.1667, 0.4683], ["C", 0.1667, 0.6667, 0.4551], ["C", 0.3333, 0.0, 0.4551], ["C", 0.1667, 0.1667, 0.4551], ["C", 0.3333, 0.5, 0.4551], ["C", 0.5, 0.8333, 0.4551], ["C", 0.5, 0.3333, 0.4551], ["C", 0.6667, 0.6667, 0.4551], ["C", 0.8333, 0.0, 0.4551], ["C", 0.6667, 0.1667, 0.4551], ["C", 0.8333, 0.5, 0.4551], ["C", 0.0, 0.8333, 0.4551], ["C", 0.0, 0.3333, 0.4551], ["Si", 0.1667, 0.6667, 0.4156], ["Si", 0.3333, 0.0, 0.4156], ["Si", 0.1667, 0.1667, 0.4156], ["Si", 0.3333, 0.5, 0.4156], ["Si", 0.5, 0.8333, 0.4156], ["Si", 0.5, 0.3333, 0.4156], ["Si", 0.6667, 0.6667, 0.4156], ["Si", 0.8333, 0.0, 0.4156], ["Si", 0.6667, 0.1667, 0.4156], ["Si", 0.8333, 0.5, 0.4156], ["Si", 0.0, 0.8333, 0.4156], ["Si", 0.0, 0.3333, 0.4156], ["C", 1.0, 0.5, 0.4025], ["C", 0.1667, 0.8333, 0.4025], ["C", 0.0, 0.0, 0.4025], ["C", 0.1667, 0.3333, 0.4025], ["C", 0.3333, 0.6667, 0.4025], ["C", 0.3333, 0.1667, 0.4025], ["C", 0.5, 0.5, 0.4025], ["C", 0.6667, 0.8333, 0.4025], ["C", 0.5, 1.0, 0.4025], ["C", 0.6667, 0.3333, 0.4025], ["C", 0.8333, 0.6667, 0.4025], ["C", 0.8333, 0.1667, 0.4025], ["Si", 1.0, 0.5, 0.3629], ["Si", 0.1667, 0.8333, 0.3629], ["Si", 0.0, 0.0, 0.3629], ["Si", 0.1667, 0.3333, 0.3629], ["Si", 0.3333, 0.6667, 0.3629], ["Si", 0.3333, 0.1667, 0.3629], ["Si", 0.5, 0.5, 0.3629], ["Si", 0.6667, 0.8333, 0.3629], ["Si", 0.5, 1.0, 0.3629], ["Si", 0.6667, 0.3333, 0.3629], ["Si", 0.8333, 0.6667, 0.3629], ["Si", 0.8333, 0.1667, 0.3629], ["C", 0.1667, 0.6667, 0.3497], ["C", 0.3333, 0.0, 0.3497], ["C", 0.1667, 0.1667, 0.3497], ["C", 0.3333, 0.5, 0.3497], ["C", 0.5, 0.8333, 0.3497], ["C", 0.5, 0.3333, 0.3497], ["C", 0.6667, 0.6667, 0.3497], ["C", 0.8333, 0.0, 0.3497], ["C", 0.6667, 0.1667, 0.3497], ["C", 0.8333, 0.5, 0.3497], ["C", 0.0, 0.8333, 0.3497], ["C", 0.0, 0.3333, 0.3497], ["H", 0.1667, 0.6667, 0.3273], ["H", 0.3333, 0.0, 0.3273], ["H", 0.1667, 0.1667, 0.3273], ["H", 0.3333, 0.5, 0.3273], ["H", 0.5, 0.8333, 0.3273], ["H", 0.5, 0.3333, 0.3273], ["H", 0.6667, 0.6667, 0.3273], ["H", 0.8333, 0.0, 0.3273], ["H", 0.6667, 0.1667, 0.3273], ["H", 0.8333, 0.5, 0.3273], ["H", 0.0, 0.8333, 0.3273], ["H", 0.0, 0.3333, 0.3273], ["Si", 0.9987, 0.497, 0.002], ["Si", 0.1707, 0.8344, 0.9998], ["Si", 0.9999, 0.9984, 0.9984], ["Si", 0.1613, 0.3334, 0.0012], ["Si", 0.3337, 0.6626, 0.0008], ["Si", 0.3346, 0.1696, 0.9999], ["Si", 0.495, 0.5009, 0.0005], ["Si", 0.6669, 0.8353, 0.0], ["Si", 0.4941, 0.9956, 0.0002], ["Si", 0.6677, 0.3377, 0.9997], ["Si", 0.8292, 0.6598, 0.9995], ["Si", 0.8355, 0.1696, 0.0006], ["C", 0.1673, 0.6661, 0.0125], ["C", 0.3325, 0.0023, 0.0138], ["C", 0.1653, 0.1664, 0.012], ["C", 0.3291, 0.4964, 0.0144], ["C", 0.4992, 0.8324, 0.0133], ["C", 0.5002, 0.3358, 0.0127], ["C", 0.6659, 0.6672, 0.0127], ["C", 0.8348, 0.0012, 0.0124], ["C", 0.6643, 0.1658, 0.0113], ["C", 0.8339, 0.4991, 0.0142], ["C", 0.999, 0.8305, 0.0112], ["C", 0.998, 0.3323, 0.0154], ["Si", 0.1669, 0.6667, 0.0526], ["Si", 0.3331, 0.0006, 0.0529], ["Si", 0.1663, 0.1665, 0.0523], ["Si", 0.3323, 0.499, 0.0532], ["Si", 0.4998, 0.8331, 0.0527], ["Si", 0.5001, 0.3339, 0.0525], ["Si", 0.6666, 0.6668, 0.0524], ["Si", 0.8339, 0.0003, 0.0524], ["Si", 0.6661, 0.1665, 0.0521], ["Si", 0.8333, 0.4998, 0.0531], ["Si", 0.9997, 0.8327, 0.0519], ["Si", 0.9996, 0.333, 0.0537], ["C", 0.1667, 0.5, 0.0658], ["C", 0.3333, 0.8333, 0.0658], ["C", 0.1667, 1.0, 0.0658], ["C", 0.3333, 0.3333, 0.0658], ["C", 0.5, 0.6667, 0.0658], ["C", 0.5, 0.1667, 0.0658], ["C", 0.6667, 0.5, 0.0658], ["C", 0.8333, 0.8333, 0.0658], ["C", 0.6667, 1.0, 0.0658], ["C", 0.8333, 0.3333, 0.0658], ["C", 0.0, 0.6667, 0.0658], ["C", 0.0, 0.1667, 0.0658], ["Si", 0.1667, 0.5, 0.1054], ["Si", 0.3333, 0.8333, 0.1054], ["Si", 0.1667, 1.0, 0.1054], ["Si", 0.3333, 0.3333, 0.1054], ["Si", 0.5, 0.6667, 0.1054], ["Si", 0.5, 0.1667, 0.1054], ["Si", 0.6667, 0.5, 0.1054], ["Si", 0.8333, 0.8333, 0.1054], ["Si", 0.6667, 1.0, 0.1054], ["Si", 0.8333, 0.3333, 0.1054], ["Si", 0.0, 0.6667, 0.1054], ["Si", 0.0, 0.1667, 0.1054], ["C", 0.1667, 0.6667, 0.1186], ["C", 0.3333, 0.0, 0.1186], ["C", 0.1667, 0.1667, 0.1186], ["C", 0.3333, 0.5, 0.1186], ["C", 0.5, 0.8333, 0.1186], ["C", 0.5, 0.3333, 0.1186], ["C", 0.6667, 0.6667, 0.1186], ["C", 0.8333, 0.0, 0.1186], ["C", 0.6667, 0.1667, 0.1186], ["C", 0.8333, 0.5, 0.1186], ["C", 0.0, 0.8333, 0.1186], ["C", 0.0, 0.3333, 0.1186], ["Si", 0.1667, 0.6667, 0.1582], ["Si", 0.3333, 0.0, 0.1582], ["Si", 0.1667, 0.1667, 0.1582], ["Si", 0.3333, 0.5, 0.1582], ["Si", 0.5, 0.8333, 0.1582], ["Si", 0.5, 0.3333, 0.1582], ["Si", 0.6667, 0.6667, 0.1582], ["Si", 0.8333, 0.0, 0.1582], ["Si", 0.6667, 0.1667, 0.1582], ["Si", 0.8333, 0.5, 0.1582], ["Si", 0.0, 0.8333, 0.1582], ["Si", 0.0, 0.3333, 0.1582], ["C", 1.0, 0.5, 0.1712], ["C", 0.1667, 0.8333, 0.1712], ["C", 0.0, 0.0, 0.1712], ["C", 0.1667, 0.3333, 0.1712], ["C", 0.3333, 0.6667, 0.1712], ["C", 0.3333, 0.1667, 0.1712], ["C", 0.5, 0.5, 0.1712], ["C", 0.6667, 0.8333, 0.1712], ["C", 0.5, 1.0, 0.1712], ["C", 0.6667, 0.3333, 0.1712], ["C", 0.8333, 0.6667, 0.1712], ["C", 0.8333, 0.1667, 0.1712], ["Si", 1.0, 0.5, 0.2109], ["Si", 0.1667, 0.8333, 0.2109], ["Si", 0.0, 0.0, 0.2109], ["Si", 0.1667, 0.3333, 0.2109], ["Si", 0.3333, 0.6667, 0.2109], ["Si", 0.3333, 0.1667, 0.2109], ["Si", 0.5, 0.5, 0.2109], ["Si", 0.6667, 0.8333, 0.2109], ["Si", 0.5, 1.0, 0.2109], ["Si", 0.6667, 0.3333, 0.2109], ["Si", 0.8333, 0.6667, 0.2109], ["Si", 0.8333, 0.1667, 0.2109], ["C", 0.1667, 0.6667, 0.2241], ["C", 0.3333, 0.0, 0.2241], ["C", 0.1667, 0.1667, 0.2241], ["C", 0.3333, 0.5, 0.2241], ["C", 0.5, 0.8333, 0.2241], ["C", 0.5, 0.3333, 0.2241], ["C", 0.6667, 0.6667, 0.2241], ["C", 0.8333, 0.0, 0.2241], ["C", 0.6667, 0.1667, 0.2241], ["C", 0.8333, 0.5, 0.2241], ["C", 0.0, 0.8333, 0.2241], ["C", 0.0, 0.3333, 0.2241], ["H", 0.1667, 0.6667, 0.2465], ["H", 0.3333, 0.0, 0.2465], ["H", 0.1667, 0.1667, 0.2465], ["H", 0.3333, 0.5, 0.2465], ["H", 0.5, 0.8333, 0.2465], ["H", 0.5, 0.3333, 0.2465], ["H", 0.6667, 0.6667, 0.2465], ["H", 0.8333, 0.0, 0.2465], ["H", 0.6667, 0.1667, 0.2465], ["H", 0.8333, 0.5, 0.2465], ["H", 0.0, 0.8333, 0.2465], ["H", 0.0, 0.3333, 0.2465], ["O", 0.6703, 0.266, 0.9027], ["O", 0.9671, 0.2206, 0.647], ["B", 0.3339, 0.7057, 0.6353], ["O", 0.6634, 0.3362, 0.8392], ["B", 0.7647, 0.1256, 0.8409], ["B", 0.7515, 0.495, 0.9514], ["O", 0.5842, 0.853, 0.8669], ["O", 0.2303, 0.6881, 0.7537], ["O", 0.6683, 0.4049, 0.7457], ["O", 0.5557, 0.2493, 0.69], ["B", 0.1145, 0.7035, 0.7501], ["B", 0.4077, 0.9769, 0.7203], ["O", 0.3242, 0.2295, 0.6865], ["B", 0.8274, 0.8885, 0.9035], ["B", 0.4068, 0.1694, 0.693], ["O", 0.0385, 0.982, 0.8132], ["B", 0.4438, 0.2506, 0.8002], ["P", 0.1408, 0.1017, 0.792], ["O", 0.5053, 0.3964, 0.7975], ["B", 0.2256, 0.242, 0.9119], ["O", 0.1185, 0.056, 0.7629], ["P", 0.5432, 0.6649, 0.7202], ["B", 0.728, 0.9123, 0.8607], ["O", 0.7867, 0.0102, 0.8392], ["B", 0.3484, 0.1524, 0.938], ["B", 0.2583, 0.6714, 0.8608], ["O", 0.4949, 0.0631, 0.7413], ["O", 0.036, 0.0122, 0.6075], ["O", 0.3522, 0.2463, 0.918], ["B", 0.336, 0.723, 0.7338], ["B", 0.8427, 0.1493, 0.6327], ["O", 0.2028, 0.8496, 0.9658], ["O", 0.1349, 0.6197, 0.8457], ["O", 0.3004, 0.1437, 0.607], ["O", 0.3924, 0.6324, 0.7327], ["O", 0.3373, 0.0239, 0.9311], ["O", 0.3355, 0.6698, 0.6081], ["B", 0.2114, 0.3501, 0.8163], ["B", 0.4422, 0.6115, 0.9546], ["O", 0.9937, 0.3472, 0.9227], ["O", 0.4383, 0.4481, 0.8608], ["O", 0.8972, 0.5301, 0.831], ["B", 0.973, 0.834, 0.8179], ["O", 0.6482, 0.3413, 0.6072], ["B", 0.1083, 0.2915, 0.6366], ["O", 0.0038, 0.5337, 0.6068], ["O", 0.2192, 0.34, 0.8942], ["O", 0.3444, 0.8144, 0.8667], ["O", 0.5682, 0.3867, 0.65], ["O", 0.7702, 0.1848, 0.867], ["O", 0.5769, 0.644, 0.8023], ["O", 0.67, 0.8477, 0.9663], ["O", 0.7136, 0.0385, 0.6457], ["O", 0.6543, 0.8504, 0.6086], ["O", 0.343, 0.1827, 0.966], ["B", 0.0065, 0.6689, 0.6178], ["B", 0.2382, 0.2095, 0.6643], ["B", 0.6818, 0.5357, 0.7398], ["O", 0.3307, 0.4695, 0.8064], ["P", 0.997, 0.3402, 0.9529], ["O", 0.2261, 0.6444, 0.6534], ["B", 0.889, 0.4535, 0.6911], ["O", 0.4645, 0.9777, 0.9662], ["B", 0.6827, 0.8836, 0.759], ["O", 0.1413, 0.8029, 0.607], ["O", 0.8178, 0.8772, 0.8752], ["O", 0.1196, 0.2345, 0.7995], ["O", 0.5555, 0.6564, 0.6901], ["O", 0.5241, 0.9958, 0.608], ["O", 0.5296, 0.0336, 0.8835], ["B", 0.1685, 0.0731, 0.621], ["O", 0.7654, 0.5009, 0.9235], ["O", 0.8112, 0.6263, 0.9658], ["B", 0.638, 0.8142, 0.9384], ["O", 0.5211, 0.4775, 0.6087], ["O", 0.2983, 0.1534, 0.8037], ["O", 0.6467, 0.9858, 0.764], ["O", 0.0308, 0.5228, 0.6833], ["O", 0.3834, 0.8389, 0.7168], ["B", 0.0313, 0.6477, 0.8352], ["O", 0.8619, 0.4181, 0.7187], ["B", 0.9455, 0.6927, 0.7429], ["O", 0.6529, 0.8174, 0.7328], ["B", 0.3345, 0.9451, 0.954], ["O", 0.144, 0.3244, 0.609], ["O", 0.7285, 0.1736, 0.8177], ["O", 0.8643, 0.1993, 0.9663], ["B", 0.6582, 0.1623, 0.8843], ["O", 0.9947, 0.4733, 0.9676], ["O", 0.3479, 0.0303, 0.7022], ["B", 0.7532, 0.3481, 0.7376], ["O", 0.3481, 0.6488, 0.9667], ["O", 0.2135, 0.3179, 0.6558], ["O", 0.0134, 0.6663, 0.6473], ["O", 0.1764, 0.3422, 0.8442], ["O", 0.1012, 0.1418, 0.9245], ["O", 0.0599, 0.7843, 0.8285], ["B", 0.5826, 0.4051, 0.6219], ["O", 0.7528, 0.8491, 0.7786], ["B", 0.0154, 0.0089, 0.936], ["B", 0.6462, 0.2398, 0.8187], ["P", 0.2967, 0.4306, 0.8675], ["O", 0.5325, 0.1918, 0.8007], ["O", 0.2965, 0.5753, 0.8722], ["O", 0.7827, 0.4216, 0.6716], ["P", 0.5904, 0.9252, 0.6268], ["O", 0.9406, 0.8948, 0.9181], ["O", 0.4696, 0.8193, 0.6461], ["O", 0.8044, 0.4885, 0.8767], ["O", 0.6793, 0.3643, 0.9658], ["B", 0.4888, 0.9003, 0.8724], ["O", 0.4785, 0.5158, 0.9665], ["O", 0.0001, 0.9933, 0.9645], ["O", 0.828, 0.1728, 0.6059], ["O", 0.8271, 0.7456, 0.8143], ["O", 0.0701, 0.7506, 0.7267], ["O", 0.7398, 0.2267, 0.75], ["B", 0.6356, 0.3539, 0.6706], ["O", 0.995, 0.6608, 0.7678], ["O", 0.5584, 0.5454, 0.7376], ["O", 0.1353, 0.342, 0.9667], ["O", 0.1743, 0.0813, 0.6494], ["O", 0.811, 0.6606, 0.7361], ["O", 0.874, 0.6698, 0.6078], ["B", 0.7198, 0.7458, 0.7984], ["B", 0.6254, 0.09, 0.7519], ["B", 0.087, 0.6128, 0.6605], ["O", 0.5167, 0.6875, 0.9313], ["B", 0.4718, 0.5025, 0.8028], ["O", 0.7262, 0.9057, 0.9185], ["B", 0.7889, 0.4502, 0.8492], ["B", 0.7453, 0.4138, 0.9008]]}, "definitions": "The barrier for holes is the channel's valence edge less the insulator's, and that for electrons is the insulator's conduction edge less the channel's. By our own rule, the glass's valence edge passes over one filled level for every 20 anions, which in oxides usually puts it 0.2 to 0.7 eV under the highest, and with nitrogen can put it further. Its conduction edge passes over up to as many empty levels that are spread over fewer than ten atoms.", "run_times": ["r²SCAN and HSE06 on the channel's crystal (8 atoms): 8 s on 16 vCPUs (Intel Xeon).", "melt, quench and vibrations of the glass with PET-MAD, 6 runs (130 atoms): 2,866 to 3,003 s each on 4 vCPUs (AMD EPYC).", "r²SCAN relaxation of the glass in the DFT code, with no result: 2,467 s on 16 vCPUs (Intel Xeon).", "r²SCAN relaxation of the glass in the DFT code, 5 runs (130 atoms): 525 to 730 s each on 16 vCPUs (AMD EPYC, Intel Xeon).", "levels of the glass in the DFT code, once with HSE06 and twice with dielectric-dependent PBE0, 5 runs (130 atoms): 299 to 601 s each on 16 vCPUs (AMD EPYC, Intel Xeon).", "melt and quench of the insulator on the channel with PET-MAD, 10 runs (300 atoms): 768 to 2,213 s each on 16 vCPUs (AMD EPYC, Intel Xeon).", "r²SCAN relaxation of the stack in the DFT code, 10 runs (396 atoms): 282 to 508 s each on 16 vCPUs (AMD EPYC, Intel Xeon)."]}